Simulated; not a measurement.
{"material": "amorphous Ni₅₉Ti₂₅Nb₉Zr₇", "family": "amorphous metals", "design": {"base": "Ni", "second": "Nb", "second_percent": 9, "third": "Ti", "third_percent": 25, "fourth": "Zr", "fourth_percent": 7}, "nominal_atomic_percent": {"Nb": 9.0, "Ni": 59.0, "Ti": 25.0, "Zr": 7.0}, "method": "One cell of this glass, which learned potentials quenched from the melt and DFT then relaxed. One cell's values scatter about the glass's. So fast a quench leaves more disorder than a real glass has, and the composition may really crystallise or unmix. VASP then calculated the cells in r²SCAN at one k-point, without spin. A cell counts as relaxed if no force is over 0.15 eV/Å. For the moduli, our DFT code relaxed the atoms of this cell further, to a tolerance of 0.01 eV/Å, in r²SCAN at one k-point, at VASP's volume and with spin treated as in VASP. No atom moved by more than 0.03 Å. Our DFT code then relaxed the atoms again under each of six strains, at ±1%. A cell gives no moduli if an atom then moves by over 0.15 Å. One k-point is coarse for a metal, so a finer mesh could move the moduli either way. The moduli are Voigt's averages, an upper bound. Neighbours are counted within the mean of their solid-angle shells, and their means are over the atoms. The mean bond length averages each kind of bond's median. The formation energy is from the elements' crystals and molecules, whose runs had their own cutoff and k-meshes, with no correction.", "check_against_measurements": {"summary": "Against measurements on amorphous metals, this method's mean error, and its root-mean-square error in a change, were: density 3% high and 9% (31 cases); Young's modulus 9% low and 17% (58 cases, and 2 with no value). Over amorphous materials of all sorts, they were 1% high and 2% for 50 bond lengths, and 1% high and 13% for 53 coordination numbers. No formation energy or thermal conductivity was compared. Magnetisations were compared almost only for alloys rich in Fe, Co and Ni. The spins start parallel, so a dilute alloy can keep a moment here and really be no ferromagnet, as Co₄₅Y₅₅ did, with 0.12 T. Moduli for which DFT relaxed the atoms under strain, as here, weren't compared with measurements. In those that were, a learned potential proposed how the atoms shift, which relaxes them less fully, and so gives stiffer values. So this record's method is probably further below measured moduli, on average, than that comparison shows.", "properties": {"density": {"bar": "missed, with an error in a change of 9%, against a bar of 5.5% and 80% for predicting no change", "least_change_taken_as_resolved": "10%"}, "Young's modulus": {"bar": "unchecked", "least_change_taken_as_resolved": "22%"}}}, "atoms_in_the_cell": {"Nb": 8, "Ni": 58, "Ti": 25, "Zr": 7}, "density_g_per_cm3": 7.574, "youngs_modulus_gpa": 87.883, "mean_coordination": 12.367, "mean_bond_length_angstrom": 2.68, "formation_energy_ev_per_atom": -0.28, "bulk_modulus_gpa": 175.858, "shear_modulus_gpa": 31.017, "failures": [], "structure_from_the_learned_potential": {"cubic_cell_side_angstrom": 10.963, "positions_angstrom": {"Nb": [[4.39, 5.118, 7.673], [5.698, 1.13, 0.193], [8.052, 4.773, 0.856], [4.484, 10.553, 2.205], [4.089, 4.586, 2.827], [2.317, 6.043, 9.523], [4.554, 7.664, 8.955], [6.707, 8.408, 2.789]], "Ni": [[0.188, 8.604, 5.369], [3.038, 10.83, 0.046], [8.777, 2.109, 5.122], [1.547, 1.862, 10.894], [4.205, 7.233, 2.673], [5.585, 1.804, 2.87], [10.189, 9.539, 9.254], [2.29, 9.124, 1.708], [1.816, 1.671, 6.924], [1.364, 5.538, 3.922], [4.031, 0.427, 6.42], [10.586, 2.974, 6.573], [4.156, 2.708, 7.058], [10.406, 5.251, 1.912], [8.792, 8.791, 10.793], [7.748, 10.896, 6.276], [5.044, 3.257, 9.482], [2.029, 7.897, 3.874], [0.768, 4.334, 10.744], [9.409, 3.129, 2.817], [3.572, 6.11, 4.892], [6.7, 9.772, 0.729], [8.84, 8.717, 4.205], [10.827, 6.132, 6.105], [5.181, 10.12, 9.627], [9.895, 0.971, 9.569], [8.294, 5.565, 3.331], [8.649, 6.796, 9.041], [5.008, 4.004, 5.152], [0.812, 9.272, 7.656], [8.478, 6.626, 5.465], [9.077, 9.604, 1.994], [6.228, 5.989, 2.038], [6.773, 8.545, 5.39], [0.503, 4.933, 8.118], [5.988, 1.282, 8.245], [4.85, 7.484, 6.536], [7.545, 4.377, 5.544], [8.703, 7.175, 1.643], [3.591, 1.997, 1.581], [8.518, 0.343, 0.442], [3.188, 9.659, 8.077], [1.237, 0.146, 9.068], [7.642, 2.309, 1.34], [8.416, 2.016, 7.544], [10.184, 0.909, 2.337], [5.641, 3.59, 1.024], [10.922, 8.237, 1.264], [1.711, 0.692, 2.163], [2.666, 10.341, 3.89], [5.576, 10.736, 4.552], [7.061, 8.604, 8.724], [9.883, 10.705, 5.026], [6.446, 3.707, 7.497], [6.798, 5.162, 9.435], [2.569, 3.587, 8.698], [0.052, 7.225, 8.468], [9.48, 4.474, 9.787]], "Ti": [[0.324, 9.797, 3.237], [7.774, 10.812, 9.135], [6.888, 6.496, 7.326], [3.164, 3.671, 0.087], [7.584, 2.749, 9.641], [6.994, 3.558, 3.388], [10.439, 6.558, 10.647], [3.499, 1.121, 8.916], [4.413, 8.434, 0.526], [10.006, 4.412, 4.65], [6.043, 6.188, 4.569], [5.631, 9.904, 7.14], [0.34, 2.66, 8.839], [10.436, 7.057, 3.629], [0.203, 10.636, 0.44], [10.006, 2.527, 0.498], [10.297, 0.475, 7.21], [0.289, 1.602, 4.538], [4.257, 8.673, 4.592], [6.956, 7.379, 10.768], [1.832, 10.421, 6.005], [4.833, 5.666, 10.894], [1.726, 8.706, 10.019], [9.03, 4.697, 7.48], [6.302, 1.891, 5.797]], "Zr": [[7.801, 0.395, 3.36], [1.972, 6.422, 1.476], [2.128, 7.286, 6.696], [1.965, 4.091, 5.964], [3.47, 1.826, 4.358], [9.139, 8.578, 6.954], [1.255, 3.352, 2.41]]}}, "structure_relaxed_by_dft": {"cubic_cell_side_angstrom": 10.947, "positions_angstrom": {"Nb": [[4.345, 5.059, 7.682], [5.698, 1.139, 0.181], [8.055, 4.754, 0.877], [4.455, 10.57, 2.141], [4.085, 4.633, 2.824], [2.365, 6.084, 9.53], [4.611, 7.645, 8.947], [6.671, 8.444, 2.717]], "Ni": [[0.085, 8.489, 5.407], [2.995, 10.772, 0.043], [8.827, 2.074, 5.07], [1.58, 1.892, 10.845], [4.201, 7.254, 2.73], [5.582, 1.795, 2.859], [10.118, 9.477, 9.292], [2.317, 9.126, 1.739], [1.805, 1.585, 6.905], [1.281, 5.58, 3.95], [3.972, 0.336, 6.309], [10.613, 2.954, 6.546], [4.138, 2.63, 7.026], [10.419, 5.212, 1.92], [8.748, 8.828, 10.879], [7.726, 10.871, 6.169], [5.078, 3.251, 9.479], [2.046, 7.935, 3.937], [0.783, 4.342, 10.728], [9.335, 3.131, 2.826], [3.52, 6.062, 4.898], [6.621, 9.732, 0.652], [8.722, 8.693, 4.236], [10.753, 6.1, 6.159], [5.143, 10.104, 9.6], [9.857, 0.951, 9.562], [8.256, 5.602, 3.351], [8.676, 6.803, 8.965], [5.024, 4.049, 5.219], [0.763, 9.28, 7.665], [8.495, 6.621, 5.52], [9.16, 9.61, 2.086], [6.235, 6.021, 1.996], [6.705, 8.525, 5.414], [0.534, 4.95, 8.12], [5.979, 1.265, 8.224], [4.785, 7.439, 6.522], [7.532, 4.382, 5.52], [8.739, 7.178, 1.67], [3.598, 2.006, 1.589], [8.488, 0.345, 0.481], [3.182, 9.582, 8.023], [1.217, 0.148, 9.044], [7.604, 2.331, 1.296], [8.407, 1.985, 7.495], [10.203, 0.928, 2.418], [5.611, 3.601, 1.052], [10.94, 8.321, 1.162], [1.732, 0.725, 2.154], [2.736, 10.427, 3.899], [5.576, 10.708, 4.489], [7.065, 8.591, 8.81], [9.849, 10.683, 4.909], [6.424, 3.671, 7.46], [6.874, 5.138, 9.344], [2.561, 3.526, 8.697], [0.024, 7.254, 8.434], [9.469, 4.503, 9.796]], "Ti": [[0.398, 9.747, 3.233], [7.748, 10.823, 9.138], [6.831, 6.48, 7.278], [3.162, 3.685, 0.086], [7.593, 2.731, 9.618], [6.948, 3.578, 3.358], [10.47, 6.553, 10.645], [3.505, 1.083, 8.904], [4.391, 8.304, 0.554], [10.008, 4.417, 4.65], [6.039, 6.211, 4.531], [5.621, 9.883, 7.147], [0.292, 2.655, 8.833], [10.368, 7.074, 3.551], [0.176, 10.69, 0.437], [10.023, 2.549, 0.541], [10.281, 0.454, 7.132], [0.426, 1.554, 4.549], [4.251, 8.695, 4.652], [7.027, 7.293, 10.773], [1.756, 10.274, 5.921], [4.931, 5.594, 10.816], [1.738, 8.741, 10.026], [8.985, 4.585, 7.488], [6.338, 1.91, 5.761]], "Zr": [[7.747, 0.424, 3.284], [1.951, 6.44, 1.489], [2.101, 7.235, 6.72], [1.955, 4.038, 5.957], [3.543, 1.909, 4.339], [9.031, 8.667, 6.982], [1.294, 3.383, 2.427]]}}, "run_times": ["tight r²SCAN relaxation in our DFT code, 6 runs (98 to 102 atoms): 32 to 116 s each on 16 vCPUs (AMD EPYC, Intel Xeon).", "r²SCAN relaxations in our DFT code at a strain of each sign, 25 runs (98 to 102 atoms): 63 to 360 s each on 16 vCPUs (AMD EPYC, Intel Xeon)."]}